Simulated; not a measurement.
{"formula": "Ca2RuAl3", "space_group": "R-3m", "property": "magnetic ground state among collinear orders", "method": {"name": "r²SCAN", "program": "dft", "known_error": "On metals with no moment on V to Ni or in an f shell in our tests, it told rightly whether a magnet has a net moment or is an antiferromagnet in 4 of 7, gave moments to 7 of 18 that have no magnetic order, and made weak magnets' moments several times too large. Its competing phases and elements may have used any of our builds. Put on one zero, their energies agreed within 0.13 meV per atom in nine of ten, but about one magnetic run in fifty ended in another state."}, "notes": ["The moments are spins alone, and a site's is that within a sphere whose radius is about 0.4 of its atom's shortest bond."], "caution": "Some of these results are doubtful; see the notes after them.", "structure": {"cell": {"a": 5.559, "c": 13.191}, "sites": [["Ca", "6c", 0, 0, 0.3723], ["Ru", "3a", 0, 0, 0], ["Al", "9d", 0.5, 0, 0.5]], "relaxed_in": "r²SCAN", "starting_structure": "a calculated one from the Alexandria database"}, "values": {"magnetic_order": "ferromagnetic", "kind_of_order_is_decided_in_this_method": true, "net_moment_μB_per_formula_unit": 0.5, "magnetisation_T": 0.049, "site_moments_μB": {"Ru": 0.42}, "spin_polarisation_at_fermi_level_percent": -8, "list_of_orders": [{"order": "parallel spins", "energy_meV_per_magnetic_atom": -7.7}, {"order": "no moments", "energy_meV_per_magnetic_atom": 0}]}, "ground_state": {"method": "r²SCAN", "program": "dft", "energy_above_hull_meV_per_atom": 107}, "notes_on_the_results": {"notes": ["By their coarse meshes of k-points, the list's energies can be several meV off.", "The polarisation is averaged over about 0.1 eV, and is negative since it favours the minority spin.", "DFT often gives a metal weak moments that the real one lacks, so this one's may not be real.", "This is the lowest state found from five collinear starts. The list's distances and energies, per Ru, are from rougher runs with fewer k-points, on the structure relaxed from parallel spins. With the two compared states relaxed and with the full k-points, the best other state lies 5.8 meV per Ru higher.", "The ground state leaves out spin–orbit coupling, which is strong on Ru, and can change or remove the moments, and with them the order and any gap."]}}